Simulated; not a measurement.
{"reaction": "AlMe(OMe)2 → Al(OMe)2 + Me", "what": "Loss of Me from dimethoxo(methyl)aluminium as a radical, in the gas", "ligands": {"Me": "methyl", "OMe": "methoxo"}, "about": "Each species is calculated as one uncharged molecule in vacuum, in its lowest form found, whatever its form in a real solid, liquid or vapour. Molecules are chosen to fill series, and some have never been made.", "series": ["Loss of Me from MMe(OMe)2 as a radical, in the gas", "Loss of Me from AlMeZ2 as a radical, in the gas", "Loss of Me from AlMeₙ(OMe)₃₋ₙ as a radical, in the gas"], "method": {"program": "The DFT code, in Gaussian basis sets, with all electrons and scalar relativity (X2C).", "structures": "Shapes, conformers and spins were searched with the learned potential OrbMol-v2. The lowest few of each spin were then relaxed in PBE0-D3(BJ), which also gave the harmonic vibrations. That used x2c-TZVPPall on C and H, and the energies' basis on other atoms.", "energies": "Single points on those structures, each with a search for lower electronic states, in x2c-TZVPPall (quadruple zeta from K on) with added diffuse functions, and with no counterpoise correction. Open shells are unrestricted, and so is a singlet where that lowers it. Each species has the spin that is lowest in ωB97M-V, which is the main method. ωB97M(2) is a double hybrid.", "CCSD(T)": "On restricted Hartree–Fock orbitals, in x2c-TZVPPall, plus MP2's change on going to x2c-QZVPPall with added diffuse functions. Hf to Hg instead have cc-pwCVTZ-PP and cc-pwCVQZ-PP, with core potentials. The valence is correlated, with any shells just under it, and the rest is frozen. It isn't extrapolated to a complete basis.", "thermal_terms": "An ideal gas at 1 bar, of rigid rotors with PBE0-D3(BJ)'s unscaled harmonic vibrations. The entropy of modes under about 100 cm⁻¹ is damped by Grimme's formula. Only one conformer counts, so entropies and free energies of floppy molecules are rough. All the methods share these terms, and the spin–orbit shift.", "charges_and_bond_orders": "Intrinsic charges and spin populations come from the DFT code's own form of intrinsic atomic orbitals, and bond orders are Wiberg–Mayer indices in similar orbitals.", "spin_orbit_coupling": "Only degenerate radicals' first-order lowering is counted, from their PBE0 orbitals, or for a free atom from the DFT code's built-in PBE atom."}, "check_against_measurements": "This reaction counts as unchecked, as the check had too few cases like it. On 36 measured main-group bond enthalpies (nearly all to H, halogens or alkyls, and none of them to Ga or In), ωB97M-V is off by a mean of 10 kJ/mol (3.1%), and passes the marks that were set beforehand.", "check_of_the_search": "Of 139 random reactions that were searched again, with 2.5 times the effort and other random starts, 0 of 263 species and 2 of 32 saddles came out over 4 kJ/mol lower. The largest fall in a barrier was 41 kJ/mol (13%). The reaction enthalpies moved by a mean of 0.1 kJ/mol (0.04%). That leaves out 1 whose repeat hadn't ended.", "products_less_reactants": {"enthalpy_at_298_K_kJ_per_mol": {"ωB97M-V": 366.1, "PBE0-D3(BJ)": 340.3, "r²SCAN-D4": 326.4, "ωB97M(2)": 355.4, "CCSD(T)": 351.6}, "agreement": "The 5 values agree on its sign. They span 40 kJ/mol, or 11% of ωB97M-V's.", "its_parts_kJ_per_mol": {"ωB97M-V electronic energy": 378.9, "spin–orbit shift": 0.0, "PBE0-D3(BJ) zero-point energy": -17.0, "heating to 298 K": 4.2}, "PBE0-D3(BJ)_entropy_at_298_K_J_per_mol_K": 150, "ωB97M-V_Gibbs_energy_at_1_bar_kJ_per_mol": {"298 K": 322, "500 K": 290, "700 K": 259}, "D3(BJ)_dispersion's_part_of_PBE0's_value_kJ_per_mol": 4.8}, "the_broken_bond_in_PBE0-D3(BJ)": {"ligand": "Me", "distances_Å": {"Al–C": 1.937}, "bond_order": 0.83, "relaxed_force_constant_N_per_m": 244, "ligand's_intrinsic_charge_e": -0.37, "ligand's_Bader_charge_e": -0.73, "electronic_energy_to_part_the_unrelaxed_fragments_kJ_per_mol": 391, "their_relaxation_afterwards_kJ_per_mol": {"the rest": -1, "the ligand": -38}}, "ceilings_on_the_rate": {"method": "A rough ceiling, as no path was searched: the equilibrium constant, times the rate at which the two products would rejoin if every collision of hard spheres 5 Å across did so, and at most kT/h. A barrier to rejoining, a change of spin or the need to line up makes the real rate lower, perhaps by powers of ten. It's the forward rate alone, in the high-pressure limit, so a small molecule at a reactor's pressure can be far slower, and a surface far faster. The rates aren't checked against measurements, and an error of 10 kJ/mol changes one 8-fold at 300 °C. The methods share their entropies, whose error can be tenfold too, and isn't in the spread.", "200 °C": {"log10_of_the_rate_per_s": {"ωB97M-V": -22.5, "PBE0-D3(BJ)": -19.6, "r²SCAN-D4": -18.1, "ωB97M(2)": -21.3, "CCSD(T)": -20.9}, "spread_across_methods_in_powers_of_ten": 4.4, "in_ωB97M-V": {"set_by": "the products' parting", "ΔH_kJ_per_mol": 366, "log10_of_the_prefactor_of_exp(−ΔH/RT)_per_s": 17.9}}, "300 °C": {"log10_of_the_rate_per_s": {"ωB97M-V": -15.4, "PBE0-D3(BJ)": -13.1, "r²SCAN-D4": -11.8, "ωB97M(2)": -14.4, "CCSD(T)": -14.1}, "spread_across_methods_in_powers_of_ten": 3.6, "in_ωB97M-V": {"set_by": "the products' parting", "ΔH_kJ_per_mol": 365, "log10_of_the_prefactor_of_exp(−ΔH/RT)_per_s": 17.9}}, "400 °C": {"log10_of_the_rate_per_s": {"ωB97M-V": -10.5, "PBE0-D3(BJ)": -8.5, "r²SCAN-D4": -7.4, "ωB97M(2)": -9.6, "CCSD(T)": -9.3}, "spread_across_methods_in_powers_of_ten": 3.1, "in_ωB97M-V": {"set_by": "the products' parting", "ΔH_kJ_per_mol": 365, "log10_of_the_prefactor_of_exp(−ΔH/RT)_per_s": 17.8}}}, "species": [{"species": "AlMe(OMe)2", "name": "dimethoxo(methyl)aluminium", "formula": "C3H9AlO2", "spin": "singlet", "starts_relaxed": {"by the learned potential": 32, "by DFT, until clearly higher": 2}, "in_PBE0-D3(BJ)": {"bonds_to_the_centre": [{"ligand": "Me", "count": 1, "distances_Å": {"Al–C": 1.937}, "bond_order": 0.83, "relaxed_force_constant_N_per_m": 244, "ligand's_intrinsic_charge_e": -0.37}, {"ligand": "OMe", "count": 2, "distances_Å": {"Al–O": 1.69}, "bond_order": 0.78, "relaxed_force_constant_N_per_m": 388, "ligand's_intrinsic_charge_e": -0.51}], "angles_degrees": {"C–Al–O": [120, 123], "O–Al–O": [117]}, "centre's_charge_e": {"intrinsic": 1.38, "Bader": 2.43}, "dipole_moment_D": 1.06, "highest_filled_level_eV": -7.76, "orbital_gap_eV": 7.29, "zero_point_energy_kJ_per_mol": 314.7, "entropy_at_298_K_J_per_mol_K": 416, "strongest_harmonic_infrared_bands_[cm⁻¹,km/mol]": [[803, 141], [1176, 246], [1225, 289], [1232, 158], [3074, 121]], "atoms_Å": "Al 0.000 0.000 0.000; C 1.476 -0.135 1.246; H 2.382 0.331 0.850; H 1.244 0.372 2.186; H 1.704 -1.176 1.480; C 0.074 2.741 -0.741; O -0.433 1.441 -0.770; H 0.370 3.054 -1.747; H -0.690 3.439 -0.385; H 0.949 2.841 -0.088; C -2.039 -1.552 -1.195; O -0.933 -1.355 -0.362; H -2.887 -1.924 -0.612; H -2.350 -0.633 -1.702; H -1.805 -2.301 -1.959"}}, {"species": "Al(OMe)2", "name": "dimethoxoaluminium", "formula": "C2H6AlO2", "spin": "doublet", "⟨S²⟩_in_ωB97M-V": 0.751, "starts_relaxed": {"by the learned potential": 32, "by DFT, until clearly higher": 2}, "in_PBE0-D3(BJ)": {"bonds_to_the_centre": [{"ligand": "OMe", "count": 2, "distances_Å": {"Al–O": 1.691}, "bond_order": 0.83, "relaxed_force_constant_N_per_m": 367, "ligand's_intrinsic_charge_e": -0.5}], "angles_degrees": {"O–Al–O": [119]}, "centre's_charge_e": {"intrinsic": 0.99, "Bader": 1.71}, "centre's_intrinsic_spin_population": 0.88, "dipole_moment_D": 1.04, "highest_filled_level_eV": -5.99, "orbital_gap_eV": 3.52, "zero_point_energy_kJ_per_mol": 219.6, "entropy_at_298_K_J_per_mol_K": 371, "strongest_harmonic_infrared_bands_[cm⁻¹,km/mol]": [[1165, 182], [1208, 143], [1223, 237], [3010, 183], [3083, 107]], "atoms_Å": "Al 0.000 0.000 0.000; C 2.614 -1.198 -0.229; O 1.573 -0.318 -0.534; H 2.353 -1.898 0.572; H 2.881 -1.783 -1.114; H 3.499 -0.638 0.086; C -0.574 2.175 -1.745; O -0.862 1.252 -0.729; H 0.436 2.051 -2.149; H -1.289 2.060 -2.565; H -0.666 3.194 -1.358"}}, {"species": "Me", "name": "methyl radical", "formula": "CH3", "smiles": "[CH3]", "spin": "doublet", "⟨S²⟩_in_ωB97M-V": 0.753}], "run_times": ["search over shapes, conformers and spins, with the learned potential OrbMol-v2, 3 runs (4 to 15 atoms): 14 to 89 s each on 4 vCPUs (AMD EPYC).", "PBE0-D3(BJ) relaxations and vibrations, in the DFT code, 3 runs (4 to 15 atoms): 14 to 133 s each on 4 vCPUs (AMD EPYC, Intel Xeon).", "single points in four functionals, with PBE0's charges and bond orders, in the DFT code, 3 runs (4 to 15 atoms): 15 to 74 s each on 4 vCPUs (AMD EPYC).", "CCSD(T) in a triple-zeta basis, and MP2 in a quadruple-zeta one, in the DFT code (15 atoms): 62 s on 16 vCPUs (AMD EPYC).", "CCSD(T) in a triple-zeta basis, and MP2 in a quadruple-zeta one, in the DFT code (11 atoms): 99 s on 8 vCPUs (AMD EPYC).", "CCSD(T) in a triple-zeta basis, and MP2 in a quadruple-zeta one, in the DFT code (4 atoms): 4 s on 4 vCPUs (AMD EPYC).", "PBE0-D3(BJ) single points of the two unrelaxed fragments, in the DFT code (11 atoms): 8 s on 4 vCPUs (AMD EPYC)."]}